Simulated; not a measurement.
{"formula": "Sc2(SeO3)(SeO4)(TeO3)", "space_group": "P2_1/c", "property": "refractive index and optical absorption", "method": {"name": "r²SCAN by independent particles, moved to HSE06's gap, without excitons, local fields, phonons or spin–orbit coupling", "program": "dft", "known_error": "In our tests on 54 crystals with direct gaps over 1.2 eV, it missed the refractive index measured below the gap by 3% on average, while Abbe numbers were about a quarter too high, and absorption near the edge was often only half the measured."}, "notes": ["Local fields, which are strong in a molecule or a molecular ion, would lower the index most along its bonds, and can halve the birefringence. If p, d or f levels of Te form a band edge, spin–orbit coupling mixes them, which can brighten a weak or forbidden transition, though not one that parity forbids.", "Coordinates of k are in the reciprocal axes of the conventional cell.", "The remaining notes are on the crystal's structure and ground state.", "The gap in r²SCAN is typically 20 to 30% too narrow, by our tests."], "values": {"refractive_index_at_long_wavelengths": 1.84, "electronic_permittivity": 3.4, "refractive_index_at_589_nm": 1.88, "refractive_index_at_589_nm_by_polarisation": {"perpendicular to the ab plane": 1.8, "along b": 1.91, "along a": 1.92}, "birefringence_at_long_wavelengths": 0.108, "birefringence_at_589_nm": 0.118, "abbe_number": 36, "onset_of_direct_absorption_at_1_per_μm_eV": 5.46, "onset_above_band_gap_eV": 0.08, "onset_of_direct_absorption_at_10_per_μm_eV": 5.79, "direct_absorption_at_589_nm_per_μm": 0, "efficiency_of_an_ideal_solar_cell_0.5_μm_thick_by_direct_absorption_percent": 0.0}, "structure": {"cell": {"a": 6.549, "b": 11.065, "c": 12.488, "beta": 100.95}, "sites": [["Sc", "4e", 0.1944, 0.1541, 0.4091], ["Sc", "4e", 0.2506, 0.6979, 0.5308], ["Te", "4e", 0.3265, 0.5225, 0.1712], ["Se", "4e", 0.1256, 0.652, 0.7811], ["Se", "4e", 0.2974, 0.1086, 0.0429], ["O", "4e", 0.0765, 0.1927, 0.0044], ["O", "4e", 0.0665, 0.5246, 0.8356], ["O", "4e", 0.0922, 0.2213, 0.7687], ["O", "4e", 0.1474, 0.6457, 0.0986], ["O", "4e", 0.2432, 0.5206, 0.4725], ["O", "4e", 0.2691, 0.7372, 0.8737], ["O", "4e", 0.2682, 0.6198, 0.689], ["O", "4e", 0.3071, 0.0793, 0.5527], ["O", "4e", 0.4247, 0.189, 0.9573], ["O", "4e", 0.4367, 0.1101, 0.3401]], "relaxed_in": "r²SCAN", "starting_structure": "a measured one from the Crystallography Open Database"}, "ground_state": {"method": "r²SCAN", "program": "dft", "energy_above_hull_meV_per_atom": 21, "magnetic_order": "none"}, "notes_on_the_results": {"notes": ["Every transition is moved up by 1.13 eV, which makes the least direct gap 5.46 eV, as in HSE06. The band gap in HSE06 is 5.39 eV, and without phonons nothing is absorbed between the two.", "The transition across r²SCAN's least direct gap, at a point near k = (0.37, 0.06, 0.17), is weak: its Kane energy 2|p|²/m is 0.09 eV, as a mean over polarisations. The first transition at that point whose mean Kane energy is 1 eV or more lies 1.02 eV higher.", "The polarisations' onsets lie close together: their spread, from where one reaches 1 per μm to where all do, is 0.06 eV.", "Up to 12 eV, the mean ε₂, smoothed, has a peak of 4.7 at 7.3 eV.", "The onsets share the error of HSE06's gap. In our tests on crystals other than halides to which it gave 4 to 6 eV, HSE06 missed 14 measured band gaps by 0.4 eV on average, nearly always too narrow, and 28 edges of absorption by as much, either way."]}, "run_times": {"this_property": ["HSE06 single point with band energies (60 atoms, 6 k-points, bands at 9 k-points): 1.8 min on 32 vCPUs (AMD EPYC).", "r²SCAN single point with independent-particle optics, 2 runs (60 atoms, 24 k-points): 87 s (1 k-point for the optics, 145 empty bands) and 27 min (226 empty bands) on 16 vCPUs (AMD EPYC).", "Together these used 8.7 vCPU-hours."]}}